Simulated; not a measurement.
{"formula": "NiCl2", "space_group": "R-3m", "property": "relaxed structure and ground state", "method": {"name": "r²SCAN", "program": "dft", "in_general": "The crystal is relaxed with density functional theory in a plane-wave PAW code, using r²SCAN, a meta-GGA functional, with spin. DFT starts from a learned potential's guess (PET-MAD or PET-OMat) where that lies near the starting structure, and from the starting structure too where the guess goes far. A few collinear magnetic orders are tried wherever a moment survives, and the relaxation keeps the starting symmetry unless such an order lowers it. All this is at 0 K, for perfectly ordered crystals, without zero-point energy, spin–orbit coupling, a Hubbard U or long-range dispersion forces."}, "structure": {"cell": {"a": 3.469, "c": 17.983}, "sites": [["Ni", "3a", 0, 0, 0], ["Cl", "6c", 0, 0, 0.2601]], "relaxed_in": "r²SCAN", "starting_structure": "a measured one from the Crystallography Open Database", "before_relaxation": {"space_group": "R-3m", "cell": {"a": 3.483, "c": 17.4}, "sites": [["Ni", "3a", 0, 0, 0], ["Cl", "6c", 0, 0, 0.2551]]}}, "values": {"volume_Å3_per_atom": 20.82, "density_g_per_cm3": 3.44, "formation_energy_eV_per_atom": -1.073, "cohesive_energy_eV_per_atom": 3.49, "band_gap_eV": 2.36, "least_direct_gap_eV": 2.54, "magnetic_order": "antiferromagnetic", "net_spin_moment_μB_per_formula_unit": 0.0, "largest_atomic_spin_moment_μB": 1.59}, "measured": ["Measured at an unlisted temperature: a = 3.483 Å and c = 17.400 Å (Ferrari et al., Acta Crystallographica 16, 846, 1963; COD 2310380). The relaxed volume is 2.5% larger. In the measured cell, the relaxed fractional coordinates put every atom within 0.09 Å of its measured place."], "notes_on_the_results": {"notes": ["Relaxed NiCl₂: space group R-3m, 3 atoms in the primitive cell, 20.82 Å³ per atom, 3.44 g/cm³", "Neighbours: Ni has 6 Cl at 2.40 Å [NiCl₆ octahedron]. Cl has 3 Ni at 2.40 Å. The shortest Ni–Ni distance is 3.47 Å.", "The strongest bonds, judged by their lengths, form layers, and the shortest contact between those is Cl–Cl at 3.91 Å.", "Formation energy: −1.073 eV per atom, from ferromagnetic fcc Ni (space group Fm-3m) and Cl₂ molecules.", "Cohesive energy: 3.49 eV per atom, from free atoms. The elements' own are Ni 4.65, Cl 1.30. The calculated values leave out spin–orbit coupling.", "Magnetism: antiferromagnetic, with no net moment. Spins are parallel out to 6.01 Å, and opposed in all of the Ni–Ni pairs at 6.32 Å and in none at 6.94 Å. The spins form alternating (001) layers, 6.0 Å apart. The moments within atomic spheres, whose radii are about 0.4 of each atom's shortest bond and so grow with it, are Ni ±1.59, Cl ±0.17 μB.", "This is the lowest state found from nine collinear starts. On the structure relaxed from parallel spins, rougher runs with fewer k-points give the states these energies in meV per Ni, by the share of Ni–Ni pairs that are opposed: this order (none at 3.47 Å and all at 6.34 Å), −0.9; none at 3.47 Å and half at 6.34 Å, −0.5; parallel, 0; 1/3 at 3.47 Å and 1/6 at 6.34 Å, +6.3. With each relaxed and with the full k-points, this state lies 0.9 meV per Ni below parallel spins. The list leaves out further states, from +17.1 up.", "Band gap (r²SCAN): 2.36 eV, indirect. The least direct gap is 2.54 eV. That is in the zone of the magnetic cell, which is twice as large as the crystal's primitive cell and folds its bands."]}, "run_times": {"this_calculation": ["r²SCAN single point, 13 runs: from 2 s (3 atoms, 108 k-points, light settings) to 16 s (12 atoms, 64 k-points, spin-polarised, light settings) on 4 vCPUs, summing to 73 s.", "r²SCAN relaxation, 2 runs (3 atoms, spin-polarised): 14 s (578 k-points, 2 steps) and 22 s (196 k-points, 10 steps) on 4 vCPUs (AMD EPYC).", "r²SCAN relaxation (6 atoms, 289 k-points, spin-polarised, 5 steps): 14 s on 16 vCPUs (AMD EPYC).", "r²SCAN single point with band energies, 3 runs (6 atoms, 289 k-points, spin-polarised): from 12 s (bands at 57 k-points) to 18 s (bands at 60 k-points) on 4 vCPUs (AMD EPYC), summing to 43 s.", "Together these used 14 vCPU-minutes."]}}